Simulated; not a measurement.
{"formula": "RuP2", "space_group": "Pnnm", "property": "relaxed structure and ground state", "method": {"name": "revPBE", "program": "dft", "in_general": "The crystal is relaxed with density functional theory in a plane-wave PAW code, using revPBE, a GGA functional, with spin. DFT starts from a learned potential's guess (PET-MAD or PET-OMat) where that lies near the starting structure, and from the starting structure too where the guess goes far. A few collinear magnetic orders are tried wherever a moment survives, and the relaxation keeps the starting symmetry unless such an order lowers it. All this is at 0 K, for perfectly ordered crystals, without zero-point energy, spin–orbit coupling, a Hubbard U or long-range dispersion forces."}, "structure": {"cell": {"a": 5.155, "b": 5.941, "c": 2.912}, "sites": [["Ru", "2a", 0, 0, 0], ["P", "4g", 0.1624, 0.3727, 0]], "relaxed_in": "revPBE", "starting_structure": "a measured one from the Crystallography Open Database", "before_relaxation": {"space_group": "Pnnm", "cell": {"a": 5.117, "b": 5.892, "c": 2.871}, "sites": [["Ru", "2a", 0, 0, 0], ["P", "4g", 0.1617, 0.3727, 0]]}}, "values": {"volume_Å3_per_atom": 14.86, "density_g_per_cm3": 6.07, "formation_energy_eV_per_atom": -0.59, "band_gap_eV": 0.5, "least_direct_gap_eV": 0.94, "magnetic_order": "none"}, "measured": ["Measured at an unlisted temperature: a = 5.117 Å, b = 5.892 Å and c = 2.871 Å (Acta Chemica Scandinavica A 31, 253, 1977; COD 9009913). The relaxed volume is 3.0% larger. In the measured cell, the relaxed fractional coordinates put every atom within 0.01 Å of its measured place."], "notes_on_the_results": {"notes": ["Relaxed RuP₂: space group Pnnm, 6 atoms in the primitive cell, 14.86 Å³ per atom, 6.07 g/cm³", "Neighbours: Ru has 6 P (2 at 2.37 and 4 at 2.39 Å) and 2 Ru at 2.91 Å [RuP₆ octahedron, angles 75 to 105°]. P has 1 P at 2.26 Å and 3 Ru (1 at 2.37 and 2 at 2.39 Å).", "Formation energy: −0.590 eV per atom, from hcp Ru (space group P6_3/mmc) and black P (space group Cmce; measured enthalpies start from red P or else from white P, which lies higher).", "Magnetism: no moments survive from a start with parallel spins.", "Band gap (revPBE): 0.50 eV, indirect, from a point near k = (0.49, 0.5, 0.14) to a point near k = (0, 0, 0.22). The least direct gap is 0.94 eV, at a point near k = (0, 0.26, 0.24). Here k is in the reciprocal axes of the conventional cell."]}, "run_times": {"this_calculation": ["revPBE single point, 3 runs (6 atoms): from 5 s (108 k-points, spin-polarised) to 7 s (480 k-points) on 4 vCPUs (Intel Xeon), summing to 18 s.", "revPBE relaxation (6 atoms, 216 k-points, 6 steps): 8 s on 4 vCPUs (Intel Xeon).", "revPBE single point with band energies, 3 runs (6 atoms, 270 k-points): from 5 s (bands at 38 k-points) to 9 s (bands at 248 k-points) on 4 vCPUs (Intel Xeon), summing to 21 s.", "Together these used 3.1 vCPU-minutes."]}}